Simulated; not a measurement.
{"formula": "Lu2SiO5", "space_group": "C2/c", "property": "band gap", "method": {"name": "HSE06, without phonons or spin–orbit coupling, but for the values that name the coupling", "program": "dft"}, "notes": ["The change that spin–orbit coupling makes to the gap is from HSE06 made self-consistent with it."], "values": {"band_gap_eV": 6.25, "gap_type": "direct", "valence_top_at": "Γ", "conduction_bottom_at": "Γ", "least_direct_gap_eV": 6.25, "band_gap_with_spin_orbit_eV": 6.24, "least_direct_gap_with_spin_orbit_eV": 6.24}, "measured": ["Measured: optical gap 6.6 eV (8 K)."], "structure": {"cell": {"a": 14.257, "b": 6.641, "c": 10.224, "beta": 122.17}, "sites": [["Lu", "8f", 0.0371, 0.2438, 0.4674], ["Lu", "8f", 0.1408, 0.1225, 0.8371], ["Si", "8f", 0.1823, 0.4077, 0.3067], ["O", "8f", 0.0178, 0.0969, 0.8977], ["O", "8f", 0.0888, 0.4919, 0.1368], ["O", "8f", 0.1203, 0.2108, 0.3249], ["O", "8f", 0.2018, 0.15, 0.6769], ["O", "8f", 0.202, 0.4282, 0.9367]], "relaxed_in": "r²SCAN", "starting_structure": "a measured one from the Crystallography Open Database"}, "ground_state": {"method": "r²SCAN", "program": "dft", "energy_above_hull_meV_per_atom": 0, "band_gap_eV": 5.03, "magnetic_order": "none"}, "notes_on_the_results": {"notes": ["The remaining notes are on the crystal's structure and ground state.", "An estimate puts this formula's other structure higher. It rests on a stored DFT result in the DFT code's r²SCAN."], "on_the_method": {"known_error": "In our tests on 19 crystals other than halides to which it gave over 6 eV, HSE06 missed the measured gap, mostly an edge of absorption, by 0.65 eV on average, and was usually too narrow."}}, "run_times": {"this_property": ["HSE06 single point (32 atoms, 16 k-points): 4.0 min on 16 vCPUs (AMD EPYC).", "r²SCAN+SOC single point with band energies (32 atoms, 18 k-points, with a search for the band edges): 70 min on 16 vCPUs (AMD EPYC).", "HSE06 single point with band energies (32 atoms, 12 k-points, bands at 1 k-point): 76 s on 16 vCPUs (AMD EPYC).", "HSE06+SOC single point (32 atoms, 12 k-points): 6.0 min on 32 vCPUs (AMD EPYC).", "Together these used 23 vCPU-hours."]}}